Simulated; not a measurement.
{"formula": "Tl2InPuCl8", "space_group": "P2/m", "property": "magnetic ground state among collinear orders", "method": {"name": "r²SCAN+rVV10", "program": "dft", "known_error": "On compounds of Ce, Yb and the actinides in our tests, it told rightly whether a magnet has a net moment or is an antiferromagnet in 29 of 41, and gave moments to 30 of 43 that have no magnetic order."}, "notes": ["The moments are spins alone, and a site's is that within a sphere whose radius is about 0.4 of its atom's shortest bond.", "The values with spin–orbit coupling rest on a further run, with no atom moved and the spins started along c. All the others leave it out. A small change in an actinide's spin doesn't show that the coupling matters little.", "A partly filled 5f shell has several states in r²SCAN, and a calculation can end in one that is up to 0.1 eV per atom above the lowest, with another gap and another ranking of the magnetic orders.", "The moments on plutonium are the spins alone, without the orbital moment, which opposes the spin and is usually as large or larger. The real moments on plutonium, and their order, may be quite different, or they may vanish. With five 5f electrons plutonium's real moment is about 1 μB at most, and with six it is zero, so a larger spin here doesn't mean a larger real moment.", "r²SCAN puts the filled 5f levels of plutonium too high and the empty ones too low, so the real gap may be much wider than r²SCAN's, as it was by 1.5 to 2 eV in our tests of three dioxides.", "With spin–orbit coupling a gap in r²SCAN+rVV10 is usually too narrow, so it needn't be nearer the real one than the gap without."], "caution": "Some of these results are doubtful; see the notes after them.", "values": {"magnetic_order": "ferromagnetic", "kind_of_order_is_decided_in_this_method": false, "net_moment_μB_per_formula_unit": 5.0, "magnetisation_T": 0.16, "site_moments_μB": {"Pu": 4.7}, "with_spin_orbit": {"sizes_of_spin_moments_μB": {"Pu": 4.53}, "net_spin_moment_μB_per_formula_unit": 4.85}, "without_it_on_the_same_k_points": {"sizes_of_spin_moments_μB": {"Pu": 4.7}, "net_spin_moment_μB_per_formula_unit": 5.0}, "list_of_orders": [{"order": "spins opposed in all of the Pu–Pu pairs at 6.20 Å, all at 7.35 Å and none at 8.11 Å", "energy_meV_per_magnetic_atom": -0.2}, {"order": "spins opposed in none of the Pu–Pu pairs at 6.20 Å, all at 7.35 Å and none at 8.11 Å", "energy_meV_per_magnetic_atom": -0.1}, {"order": "spins opposed in all of the Pu–Pu pairs at 6.20 Å, all at 7.35 Å and all at 8.11 Å", "energy_meV_per_magnetic_atom": -0.1}, {"order": "spins opposed in all of the Pu–Pu pairs at 6.20 Å, none at 7.35 Å and none at 8.11 Å", "energy_meV_per_magnetic_atom": 0.0}, {"order": "parallel spins", "energy_meV_per_magnetic_atom": 0}]}, "structure": {"cell": {"a": 6.201, "b": 8.114, "c": 7.347, "beta": 89.71}, "sites": [["Tl", "2i", 0, 0.2359, 0], ["In", "1g", 0.5, 0, 0.5], ["Pu", "1h", 0.5, 0.5, 0.5], ["Cl", "2m", 0.3208, 0, 0.2084], ["Cl", "2n", 0.2786, 0.5, 0.1881], ["Cl", "4o", 0.2514, 0.2367, 0.6178]], "relaxed_in": "r²SCAN+rVV10", "starting_structure": "a calculated one from the Alexandria database"}, "ground_state": {"method": "r²SCAN+rVV10", "program": "dft", "energy_above_hull_meV_per_atom": 91}, "notes_on_the_results": {"notes": ["By their coarse meshes of k-points, the list's energies can be several meV off.", "The lowest orders that were compared lie within 1 meV per magnetic atom of each other, so in this method the crystal would order only below about 10 K, if at all, unless other pairs of spins couple more strongly.", "The magnetic order is undecided, since the lowest states are too close to rank with confidence. One of them has opposed spins and no net moment, and the values are for another.", "No state is clearly lower than this one, of those found from 12 collinear starts. The list's distances and energies, per Pu, are from rougher runs with fewer k-points, on the structure relaxed from parallel spins. With the full k-points, and relaxed only where that promised a gain, the best other state lies 0.1 meV per Pu lower. That is so slight that parallel spins are shown by convention. The list leaves out further states, from +0.1 up."]}}